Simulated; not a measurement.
{"formula": "La2FeIr4P3", "space_group": "P-4m2", "property": "plasma frequency and Fermi velocity", "method": {"name": "r²SCAN", "program": "The DFT code and BoltzTraP2 26.3.1", "known_error": "In our tests on 28 metals, its plasma frequencies missed the measured ones by 13% in the median and were mostly too high, most of all in the magnets Fe and FeSn, at 1.7 and 2.6 times the measured."}, "notes": ["BoltzTraP2 interpolated the bands from 288 irreducible k-points. The sums over the Fermi surface are at 300 K, without spin–orbit coupling, averaged over magnetic domains. The plasma frequency is Drude's, unscreened. All electrons are taken to have one mean free path λ, which isn't calculated. Correlations that make electrons heavier are left out.", "These are the figures of the magnetic order that is given, and can change much with that order.", "The remaining notes are on the crystal's structure and ground state.", "r²SCAN puts the magnetic metals Cr, Fe and Co too low in energy beside many of their compounds, so one that has been made can seem unstable, most of all where that element is among its competing phases.", "r²SCAN can give a metal moments that are too large, or that the real one lacks, and can choose the wrong order."], "values": {"plasma_frequency_eV": 2.0, "rms_fermi_velocity_1e5_m_per_s": 2.92, "resistivity_times_mean_free_path_1e-16_ohm_m2": 37.4, "lowest_plasma_frequency_eV": 1.19, "highest_plasma_frequency_eV": 2.3, "resistivity_times_mean_free_path_along_best_axis_1e-16_ohm_m2": 28.6, "resistivity_times_mean_free_path_along_worst_axis_1e-16_ohm_m2": 98.8}, "structure": {"cell": {"a": 4.138, "c": 9.948}, "sites": [["La", "2g", 0, 0.5, 0.246], ["Fe", "1a", 0, 0, 0], ["Ir", "1c", 0.5, 0.5, 0.5], ["Ir", "1d", 0, 0, 0.5], ["Ir", "2g", 0, 0.5, 0.8736], ["P", "1b", 0.5, 0.5, 0], ["P", "2g", 0, 0.5, 0.6362]], "relaxed_in": "r²SCAN", "starting_structure": "a calculated one from the Alexandria database"}, "ground_state": {"method": "r²SCAN", "program": "dft", "energy_above_hull_meV_per_atom": 49, "magnetic_order": "antiferromagnetic"}, "notes_on_the_results": {"notes": ["The plasma frequency is 2.30 eV in the ab plane and 1.19 along c, with a root mean square of 2.00. On their own k-mesh, these sums have 0.31 states per eV and atom at the Fermi level.", "The resistivity times λ is 28.6 × 10⁻¹⁶ Ω m² in the ab plane and 98.8 along c, with a harmonic mean of 37.4."]}, "run_times": {"this_property": ["r²SCAN single point with band energies, 5 runs (20 atoms, 288 k-points, spin-polarised): from 88 s (bands at 54 k-points) to 4.8 min (bands at 320 k-points) on 16 vCPUs (AMD EPYC), summing to 15 min.", "BoltzTraP2, band interpolation and Boltzmann transport, 3 runs (20 atoms, 18 bands): from 3 s (288 irreducible k-points) to 4 s (117 irreducible k-points) on 4 vCPUs (AMD EPYC), summing to 11 s.", "Together these used 4.0 vCPU-hours."]}}